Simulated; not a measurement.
{"formula": "Ba4MgSi2N6", "space_group": "Fddd", "property": "Seebeck coefficient against doping and temperature", "of": {"carriers": "holes"}, "method": {"name": "Boltzmann equation at a constant relaxation time, on HSE06's bands with spin–orbit coupling, as our own script fitted them to its levels and r²SCAN's", "program": "The DFT code and BoltzTraP2 26.3.1", "known_error": "In our only tests with gaps over 1 eV in r²SCAN, on three oxides and TiCoSb, whose gaps reach 2.2 eV, it fell short of all 14 measured coefficients, typically by a third. Our checks add no k-points between the lines that a note describes, so a value can occasionally be off by several times what they show, above all where many bands cross near an edge, as in a supercell."}, "notes": ["Each mass is that of one parabolic band with as many holes and the same conductivity or Seebeck coefficient.", "The values without an axis are for grains of all orientations side by side.", "While one sign of carrier conducts, the coefficient depends on how the relaxation time changes with energy, and not on its length. The second set of values has scattering in proportion to the density of states, which in doped crystals missed measurements by more, nearly always falling short, and sometimes had the wrong sign.", "Doping only moves the Fermi level in the static crystal's bands, which is crude at 10²¹ per cm³. Phonon drag and polarons are left out, and whether the crystal can be so doped or so heated isn't calculated.", "The remaining notes are on the crystal's structure and ground state.", "The gap in r²SCAN is typically 20 to 30% too narrow, by our tests."], "caution": "Some of these results are doubtful; see the notes after them.", "values": {"net_doping_per_cm3": [1e+18, 1e+19, 1e+20, 1e+21], "seebeck_coefficient_microvolt_per_K": {"300 K": [703, 504, 309, 125], "600 K": [766, 567, 369, 171], "900 K": [792, 593, 394, 194]}, "seebeck_coefficient_with_scattering_by_density_of_states_microvolt_per_K": {"300 K": [656, 458, 267, 113], "600 K": [743, 545, 347, 155], "900 K": [775, 577, 378, 180]}, "seebeck_coefficient_by_axis_microvolt_per_K": {"a": {"300 K": [708, 510, 314, 125], "600 K": [768, 569, 371, 172], "900 K": [793, 595, 396, 196]}, "b": {"300 K": [703, 504, 308, 125], "600 K": [765, 567, 369, 170], "900 K": [791, 592, 394, 193]}, "c": {"300 K": [687, 489, 294, 123], "600 K": [761, 563, 365, 169], "900 K": [789, 590, 392, 192]}}, "conductivity_over_relaxation_time_1e18_per_ohm_m_s": {"300 K": [0.014, 0.14, 1.4, 13], "600 K": [0.012, 0.12, 1.2, 12], "900 K": [0.01, 0.1, 1.0, 9.8]}, "conductivity_over_relaxation_time_by_axis_1e18_per_ohm_m_s": {"a": {"300 K": [0.018, 0.18, 1.8, 18], "600 K": [0.016, 0.16, 1.6, 15], "900 K": [0.014, 0.14, 1.4, 13]}, "b": {"300 K": [0.018, 0.18, 1.8, 17], "600 K": [0.016, 0.16, 1.6, 15], "900 K": [0.013, 0.13, 1.3, 12]}, "c": {"300 K": [0.0062, 0.062, 0.6, 5.1], "600 K": [0.005, 0.05, 0.49, 4.6], "900 K": [0.0041, 0.041, 0.41, 3.8]}}, "fermi_level_below_the_valence_band_top_eV": {"300 K": [-0.15, -0.09, -0.02, 0.06], "600 K": [-0.35, -0.23, -0.11, 0.03], "900 K": [-0.57, -0.39, -0.21, -0.01]}, "conductivity_mass_in_electron_masses": {"300 K": [2.0, 2.0, 2.0, 2.1], "600 K": [2.3, 2.3, 2.3, 2.4], "900 K": [2.7, 2.7, 2.7, 2.9]}, "seebeck_mass_in_electron_masses": {"300 K": [5.1, 5.1, 5.1, 4.7], "600 K": [4.1, 4.1, 4.1, 3.7], "900 K": [3.4, 3.4, 3.3, 3.0]}, "highest_power_factor_over_relaxation_time_1e10_W_per_m_K2_s": {"300 K": 22, "600 K": 34, "900 K": 37}, "doping_at_that_power_factor_per_cm3": {"300 K": 6e+20, "600 K": 9e+20, "900 K": 1e+21}, "seebeck_coefficient_at_that_power_factor_microvolt_per_K": {"300 K": 163, "600 K": 184, "900 K": 194}, "gap_of_these_bands_eV": 2.56}, "structure": {"origin_choice": 2, "cell": {"a": 7.89, "b": 11.363, "c": 20.414}, "sites": [["Ba", "16g", 0.125, 0.125, 0.2938], ["Ba", "16g", 0.125, 0.125, 0.4749], ["Mg", "8a", 0.125, 0.125, 0.125], ["Si", "16e", 0.4671, 0.125, 0.125], ["N", "16f", 0.125, 0.5099, 0.125], ["N", "32h", 0.0855, 0.3705, 0.4431]], "relaxed_in": "r²SCAN", "starting_structure": "a calculated one from the Materials Project"}, "ground_state": {"method": "r²SCAN", "program": "dft", "energy_above_hull_meV_per_atom": 0, "magnetic_order": "none"}, "notes_on_the_results": {"notes": ["The bands are r²SCAN's, corrected by a fit to HSE06's own levels at 36 k-points. Near the edges the fit misses a point that is left out of it by about 3 meV, on average.", "The bands have a gap of 2.56 eV, against a gap of 1.94 eV in r²SCAN with spin–orbit coupling.", "Within 0.3 eV of their top, the valence bands have maxima at a point near k = (0.47, 0, 0.4) (4 valleys), at a point near k = (0.47, 0, 0) (2 valleys, 0.05 eV lower) and at a point near k = (0.47, 0, 1) (2 valleys, 0.06 eV lower). Here k is in the reciprocal axes of the conventional cell. Valleys with a barrier of under 15 meV between them count as one. Where two bands cross, the interpolation can make the crossing look like a valley.", "The sums count the calculated bands' states within 1.2 eV of the band edges, with BoltzTraP2's limit on the Fermi function's argument (fd._FD_XMAX) set to 60. For the second set, our script finds the mean squared velocity at each energy in bins of 0.005 meV, on up to eight randomly shifted k-meshes.", "BoltzTraP2 interpolated the bands from 965 k-points that symmetry leaves distinct, and misses further points near the edges by about 1 meV. The crystal's lattice planes lie up to 10.2 Å apart, so each k-point near a band edge was put on a line of 16 across the zone, at right angles to those planes. As a check, the sums were repeated with lines of half as many, and with a Fourier series that is smoother from one line to the next, each time with other random shifts. That changes the given tables of Seebeck coefficients and conductivities by 3% or less, with a coefficient's size taken as at least 86 μV/K and at most 500.", "The highest power factor is sought among the dopings of 10¹⁷ to 10²¹ per cm³ that give the coefficient the carriers' own sign, and leave the Fermi level within 0.5 eV of the gap. At 900 K it is still rising at one of those limits."]}, "run_times": {"this_property": ["r²SCAN+SOC single point with band energies, 17 runs (26 atoms, 24 k-points): from 23 s (bands at 6 k-points) to 6.2 min (bands at 81 k-points) on 16 vCPUs, summing to 37 min.", "Gaussian-process model of a hybrid's correction to the bands, 3 runs: 2 s each on 4 vCPUs (AMD EPYC), summing to 6 s.", "HSE06+SOC single point with band energies, 5 runs (26 atoms, 15 k-points, bands at 6 k-points, light settings): 2.2 to 3.8 min each on 32 vCPUs (AMD EPYC), summing to 13 min.", "BoltzTraP2, band interpolation and Boltzmann transport, 3 runs (26 atoms, 20 bands): from 18 s to 36 s (both of those: 965 irreducible k-points) on 4 vCPUs (AMD EPYC), summing to 81 s.", "BoltzTraP2, band interpolation and search for valleys (26 atoms, 20 bands, 240 irreducible k-points): 5 s on 4 vCPUs (AMD EPYC).", "Together these used 17 vCPU-hours."]}}